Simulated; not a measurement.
{"formula": "BaO", "space_group": "P6_3/mmc", "property": "surface energy and band edges", "of": {"face": "(1 0 -1 2)", "termination": "Ba, with 2 O at 0.39 Å beneath it as cut"}, "method": {"name": "r²SCAN on a slab, with HSE06 for the band edges that are marked so", "program": "dft", "known_error": "In our tests on ten faces, ionisation energies were on average 0.4 eV off in HSE06 and 0.8 in r²SCAN, and up to 1.1 and 1.7 too low (MgO), and seven faces' affinities 0.3 and 0.4 eV off on average, and up to 0.9 and 1.2; the surface energy is untested."}, "notes": ["The band edges are the crystal's own, and leave out the face's states in the gap.", "The cut breaks 17.0 Ba–O (2.74 Å) bonds per nm², for the two new faces together.", "The slab is bare and stoichiometric. A learned potential (PET-OMat) chose its cut and starting positions, from which r²SCAN relaxed it, with its middle held. A reconstruction may have been missed.", "The remaining notes are on the crystal's structure and ground state.", "A real form can lie above another if it is made at high pressure or temperature. DFT can also misrank two forms, as r²SCAN puts rutile above anatase, and hcp Co above bcc.", "The gap in r²SCAN is typically 20 to 30% too narrow, by our tests."], "values": {"surface_energy_J_per_m2": 0.65, "ionisation_energy_eV": 3.3, "electron_affinity_eV": 0.4, "ionisation_energy_hse06_eV": 3.88, "electron_affinity_hse06_eV": 0.08, "filled_surface_states_above_valence_top_eV": 0.12, "tensile_surface_stress_averaged_over_directions_N_per_m": 0.4, "outer_atoms_move_out_from_slab_middle_A": {"Ba": -0.16}}, "measured": ["Measured on BaO (Fm-3m): electron affinity 0.6 eV (approximate, oxide cathode, photoemission and absorption thresholds).", "Measured on BaO (Fm-3m): electron affinity 1.3 eV.", "Measured on BaO (Fm-3m): electron affinity 1 eV (single crystal, approximate value, optical).", "Measured on BaO (Fm-3m): ionisation energy 5 eV (photoemission threshold)."], "structure": {"cell": {"a": 3.787, "c": 6.616}, "sites": [["Ba", "2c", "1/3", "2/3", 0.25], ["O", "2a", 0, 0, 0]], "relaxed_in": "r²SCAN", "starting_structure": "a calculated one from the Materials Project", "slab": {"atoms": 40, "thickness_A": 23.3, "surface_cell": {"a": 3.79, "b": 9.32, "gamma": 90.0}}}, "ground_state": {"method": "r²SCAN", "program": "dft", "energy_above_hull_meV_per_atom": 15, "magnetic_order": "none"}, "notes_on_the_results": {"notes": ["The remaining notes are on the crystal's structure and ground state.", "The crystal lies 15 meV per atom above another structure of this formula, a measured one (COD 9008599) in space group Fm-3m."]}, "run_times": {"this_property": ["The learned potential PET-OMat, first guess at the structure, which DFT may not use (4 atoms): 17 s on 4 vCPUs (AMD EPYC).", "The learned potential PET-OMat, screening and relaxations of candidate slabs, 3 runs (at most 128 atoms): from 22 s (1 face) to 2.1 min (13 faces) on 16 vCPUs, summing to 2.9 min.", "r²SCAN relaxation in a fixed cell (36 atoms, 6 k-points, cell with vacuum, 4 steps): 44 s on 4 vCPUs (Intel Xeon 6975P-C).", "r²SCAN relaxation in a fixed cell, 5 runs (cell with vacuum): from 7 s (20 atoms, 15 k-points, 4 steps) to 22 s (56 atoms, 6 k-points, 6 steps) on 16 vCPUs (AMD EPYC), summing to 75 s.", "r²SCAN single point, 4 runs (cell with vacuum): from 10 s (36 atoms, 8 k-points) to 30 s (56 atoms, 8 k-points) on 16 vCPUs (AMD EPYC), summing to 70 s.", "r²SCAN single point, 8 runs: from 4 s (4 atoms, 192 k-points) to 40 s (28 atoms, 24 k-points, cell with vacuum) on 4 vCPUs, summing to 2.5 min.", "r²SCAN single point with band energies, 3 runs (cell with vacuum): from 21 s (28 atoms, 24 k-points, bands at 26 k-points) to 46 s (56 atoms, 8 k-points, bands at 14 k-points) on 16 vCPUs (AMD EPYC), summing to 1.7 min.", "r²SCAN single point with band energies (4 atoms, 144 k-points, bands at 1 k-point): 5 s on 4 vCPUs (AMD EPYC).", "HSE06 single point with band energies (4 atoms, 144 k-points, bands at 1 k-point): 7 s on 16 vCPUs (Intel Xeon).", "HSE06 single point, 3 runs (cell with vacuum): from 1.8 min (20 atoms, 8 k-points) to 9.4 min (36 atoms, 4 k-points) on 16 vCPUs (AMD EPYC), summing to 18 min.", "Together these used 6.9 vCPU-hours.", "These runs were for 3 cuts of its faces together."]}}